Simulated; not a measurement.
{"material": "amorphous SiO₂/largely crystalline HfO₂ with an oxide layer of 75% Yb and 25% Ti", "family": "dipole layers between amorphous silica and largely crystalline hafnia", "design": {"dopant": "Ti", "codopant": "Yb", "share": 75}, "added_cations_1e14_per_cm2": {"Ti": 1.81, "Yb": 5.44}, "method": "Learned potentials made this structure. NEP89 quenched the two films, and PET-MAD relaxed them, and then, with every mass set to 25 u, melted the middle of the stack at 5000 K, held it at 3200 K for 4.5 ps, cooled it to 1400 K in 9 ps and then to 100 K, and relaxed it. r²SCAN in VASP at 420 eV (PAW, Γ point, dipole correction) then relaxed it for up to 12 steps, towards 0.12 eV/Å. Atoms tagged 0 stayed where the potentials put them, and those tagged 2 moved as one body. A threshold shift is the vacuum step of a blank, which is the same stack with a layer of HfO₂, less this stack's. The learned potential is poor for open 4f shells, so it melted Lu in place of Yb, and only the DFT relaxation tells the two apart. There Yb is trivalent, with its 4f electrons held in the core, so their levels are left out of the gap. Our DFT code has no PAW file of Eu, Gd or Yb with 4f in the core, so VASP calculated these cells. The undoped ones are our DFT code's.", "check_against_measurements": "This method missed its check: for six elements, differences between mean shifts were 0.32 V off, where 0.25 was allowed and predicting no change gives 0.44. That supports a large change's direction, and not its size. The other quantities are unchecked. Measured with Ti alone, in other stacks: about +0.25 V for 1 nm of its oxide (Maeng et al., Applied Physics Letters 96, 082905, 2010). No measured shift was compared for Yb.", "limits": "There is no silicon channel, gate metal or fixed charge, and the layer was put at the interface by hand. The potentials have no explicit long-range electrostatics. PET-MAD's energies favour large dipoles more than r²SCAN's do, so it probably exaggerates differences between layers. The slab's free faces can set its gap. The melt's height is fixed by an assumed volume for each oxide, which the added thickness mostly repeats.", "note": "This is one small glass. Its step scatters from glass to glass by 0.6 to 1.2 V, depending on the layer, so only the mean of many is a prediction. A state's shares are of its weight inside VASP's PAW spheres, and another division would give other shares.", "zero_of_the_shifts": "The blank only adds HfO₂ to HfO₂, which should shift nothing, yet its vacuum step lies 0.26 ± 0.05 V from that of the stack with no layer, for an unknown cause. So the zero of these shifts is unsure by about that much, and those from the blank were mostly more negative than the measured ones. This layer's mean shift is negative from the blank and positive from the stack with no layer, so the calculation doesn't show which way it moves a threshold.", "threshold_shift_of_all_cells_V": {"mean": -0.137, "standard_error": 0.068, "cells": 126, "mean_from_the_stack_with_no_layer": 0.123}, "r2SCAN": {"vacuum_step_hafnia_less_silica_eV": -2.516, "slab_gap_eV": 0.907, "highest_filled_state_shares": {"Si": 0.02, "O": 0.98, "Hf": 0.0, "Ti": 0.0, "Yb": 0.0}, "lowest_empty_state_shares": {"Si": 0.0, "O": 0.06, "Hf": 0.05, "Ti": 0.87, "Yb": 0.01}, "threshold_shift_V": 0.675, "largest_force_left_eV_per_angstrom": 0.762, "dopants": {"Ti": {"effective_coordination_number": 4.54, "oxygen_bond_angstrom": 1.896, "share_of_its_oxygens_on_Si": 0.2, "share_of_its_oxygens_on_Hf": 0.8}, "Yb": {"effective_coordination_number": 4.44, "oxygen_bond_angstrom": 2.155, "share_of_its_oxygens_on_Si": 0.36, "share_of_its_oxygens_on_Hf": 0.76}}, "Si_O_Si_bridges": 40, "oxygens_on_one_Si": 15, "O_O_bonds": 0}, "structure_from_the_learned_potentials": {"cell_angstrom": [10.5, 10.5, 29.0], "elements": "Si O O O O Si Si O O O Si O Si O O Si Si O Si Si O O O O O O O Si O O Si O O O O O O O Si O Si Si O O Si O Si O O O O Si O O O O Si O O O Si O O Si O O Si O O Si Si Si O O O O Hf O O Hf Hf O O O O O Hf O O O O O Hf O O O Hf O O O O O O Hf O O Hf Hf Hf O O O O O Hf O O Hf Hf Hf O O Hf O O Hf O O O O Hf Hf O O Hf O Hf O Hf Hf O Hf Hf O O O O O O Ti O Yb O Yb O Yb O O Yb O Yb O O Ti Yb", "tags": "111110100100100011010101010011010011110010011010100100100001111001011011112111211211121112121122212211112122121221111112222221212122112222122222111111111111111111111", "positions_angstrom": [[9.396, 4.781, 12.109], [6.837, 8.694, 12.366], [0.351, 9.577, 12.152], [1.985, 6.202, 18.515], [5.371, 0.781, 14.51], [1.683, 9.349, 5.939], [9.148, 6.883, 9.644], [3.358, 4.165, 8.535], [4.925, 0.256, 5.697], [8.339, 8.165, 10.249], [9.61, 0.079, 6.124], [5.833, 0.377, 8.164], [3.141, 2.148, 11.446], [0.012, 7.313, 8.816], [5.95, 8.423, 5.368], [5.747, 9.278, 8.434], [7.479, 2.931, 9.734], [5.274, 3.695, 13.776], [7.364, 8.308, 6.212], [4.062, 3.821, 14.78], [2.105, 6.207, 7.783], [0.462, 4.461, 12.407], [8.967, 1.576, 5.946], [8.785, 3.43, 11.106], [4.511, 8.769, 7.488], [5.764, 8.996, 10.015], [7.072, 8.589, 7.795], [4.584, 9.181, 5.894], [8.515, 1.329, 13.098], [1.867, 1.206, 11.913], [1.116, 0.447, 8.244], [4.294, 1.472, 12.336], [8.209, 4.13, 6.636], [3.106, 8.949, 5.216], [8.64, 4.735, 13.514], [2.877, 3.688, 11.846], [6.346, 4.03, 9.757], [8.238, 8.41, 14.478], [8.014, 2.541, 6.868], [8.266, 6.064, 8.536], [6.813, 8.06, 10.849], [0.682, 6.831, 7.411], [0.907, 7.991, 6.333], [9.97, 1.139, 10.818], [6.666, 8.113, 13.906], [1.533, 2.036, 8.23], [8.751, 1.785, 11.588], [8.243, 2.182, 8.44], [1.536, 5.272, 10.218], [2.145, 10.183, 7.251], [6.48, 2.259, 6.46], [0.79, 0.217, 11.148], [10.131, 0.107, 7.681], [10.202, 5.732, 6.755], [2.94, 2.612, 14.773], [7.892, 6.78, 6.042], [8.597, 5.654, 6.986], [3.987, 2.076, 7.27], [8.492, 9.428, 5.804], [9.344, 5.957, 10.997], [1.877, 4.987, 11.789], [5.757, 5.926, 7.921], [7.252, 1.694, 10.839], [5.31, 1.259, 6.901], [0.48, 10.253, 5.245], [3.503, 1.95, 9.901], [3.064, 2.584, 8.468], [1.34, 10.3, 9.711], [4.015, 6.015, 9.915], [2.675, 5.5, 9.102], [5.594, 5.685, 9.433], [6.12, 4.066, 16.925], [0.188, 10.438, 20.169], [5.12, 8.784, 17.686], [1.912, 9.171, 21.97], [3.613, 10.456, 20.215], [1.645, 9.605, 16.498], [2.72, 7.543, 15.839], [8.911, 9.171, 21.968], [3.579, 7.229, 13.865], [1.898, 7.739, 19.784], [3.662, 8.845, 23.783], [4.787, 6.276, 17.682], [7.608, 9.433, 17.082], [2.014, 3.985, 17.241], [1.908, 1.198, 21.768], [8.924, 6.373, 19.313], [0.06, 5.011, 20.171], [3.673, 4.916, 20.155], [5.411, 3.919, 21.968], [5.89, 8.574, 15.288], [8.912, 3.923, 21.972], [5.375, 5.934, 19.636], [5.363, 0.749, 18.444], [3.661, 1.152, 23.723], [0.16, 6.404, 23.733], [3.663, 10.284, 22.252], [4.59, 3.892, 16.344], [7.162, 6.403, 23.728], [1.912, 3.923, 21.967], [4.054, 7.67, 19.926], [8.765, 7.065, 17.221], [1.578, 1.115, 17.42], [1.848, 4.137, 19.311], [0.164, 3.593, 23.782], [5.814, 3.989, 18.533], [5.411, 7.699, 23.358], [0.16, 10.286, 22.253], [9.103, 3.343, 19.666], [7.16, 3.593, 23.784], [8.122, 1.852, 19.014], [0.16, 8.847, 23.782], [8.909, 1.199, 21.772], [9.05, 4.623, 18.126], [1.832, 0.821, 19.457], [0.472, 2.581, 19.467], [10.135, 9.766, 17.393], [5.215, 9.402, 19.533], [3.07, 5.828, 16.82], [8.911, 7.699, 23.359], [8.912, 6.45, 21.774], [3.663, 6.403, 23.73], [5.411, 2.447, 23.358], [5.409, 1.198, 21.772], [0.161, 1.153, 23.725], [6.496, 7.478, 17.044], [7.16, 8.844, 23.783], [7.052, 9.914, 20.179], [5.409, 6.446, 21.775], [10.372, 2.996, 15.724], [8.911, 2.448, 23.358], [1.91, 7.7, 23.362], [3.285, 5.261, 14.809], [7.38, 5.031, 20.211], [0.162, 5.038, 22.259], [5.412, 9.169, 21.966], [3.662, 5.037, 22.257], [7.162, 1.152, 23.729], [3.346, 0.462, 14.068], [7.162, 5.035, 22.257], [1.91, 6.45, 21.778], [1.912, 2.448, 23.354], [7.163, 10.286, 22.255], [3.661, 3.594, 23.782], [6.921, 7.273, 19.071], [2.069, 9.256, 18.497], [5.555, 6.917, 13.601], [1.242, 0.566, 14.854], [3.059, 2.501, 19.49], [9.162, 8.611, 16.385], [2.482, 6.282, 12.508], [8.699, 4.343, 15.749], [6.381, 6.511, 10.652], [8.81, 10.394, 19.086], [0.227, 8.647, 15.276], [5.612, 10.497, 16.484], [7.129, 3.006, 16.231], [10.37, 7.676, 19.619], [5.132, 2.295, 19.739], [6.814, 5.485, 16.407], [9.964, 10.051, 13.882], [3.478, 10.326, 15.968], [3.296, 9.123, 13.405], [1.442, 2.395, 16.084], [6.198, 2.0, 13.133]]}, "structure_after_r2SCAN": {"cell_angstrom": [10.5, 10.5, 29.0], "elements": "Si O O O O Si Si O O O Si O Si O O Si Si O Si Si O O O O O O O Si O O Si O O O O O O O Si O Si Si O O Si O Si O O O O Si O O O O Si O O O Si O O Si O O Si O O Si Si Si O O O O Hf O O Hf Hf O O O O O Hf O O O O O Hf O O O Hf O O O O O O Hf O O Hf Hf Hf O O O O O Hf O O Hf Hf Hf O O Hf O O Hf O O O O Hf Hf O O Hf O Hf O Hf Hf O Hf Hf O O O O O O Ti O Yb O Yb O Yb O O Yb O Yb O O Ti Yb", "tags": "111110100100100011010101010011010011110010011010100100100001111001011011112111211211121112121122212211112122121221111112222221212122112222122222111111111111111111111", "positions_angstrom": [[9.33, 4.652, 12.01], [6.737, 8.426, 12.375], [0.22, 9.484, 12.049], [1.856, 5.62, 18.348], [5.314, 0.375, 14.399], [1.683, 9.349, 5.939], [9.154, 6.858, 9.644], [3.358, 4.165, 8.535], [4.925, 0.256, 5.697], [8.335, 8.126, 10.269], [9.61, 0.079, 6.124], [5.833, 0.377, 8.164], [3.215, 1.967, 11.422], [0.012, 7.313, 8.816], [5.95, 8.423, 5.368], [5.747, 9.278, 8.434], [7.424, 2.867, 9.726], [5.092, 3.478, 13.558], [7.364, 8.308, 6.212], [3.837, 3.478, 14.508], [2.105, 6.207, 7.783], [0.364, 4.196, 12.284], [8.967, 1.576, 5.946], [8.685, 3.35, 11.02], [4.511, 8.769, 7.488], [5.764, 8.96, 10.011], [7.072, 8.589, 7.795], [4.584, 9.181, 5.894], [8.482, 1.174, 13.027], [2.001, 0.927, 11.927], [1.116, 0.447, 8.244], [4.388, 1.277, 12.278], [8.209, 4.13, 6.636], [3.106, 8.949, 5.216], [8.582, 4.526, 13.419], [2.806, 3.48, 11.828], [6.274, 3.946, 9.727], [7.937, 7.435, 14.464], [8.014, 2.541, 6.868], [8.266, 6.064, 8.536], [6.787, 7.962, 10.794], [0.682, 6.831, 7.411], [0.907, 7.991, 6.333], [10.082, 1.21, 10.859], [6.435, 7.547, 13.731], [1.533, 2.036, 8.23], [8.724, 1.69, 11.527], [8.243, 2.182, 8.44], [1.496, 5.106, 10.137], [2.145, 10.183, 7.251], [6.48, 2.259, 6.46], [0.793, 0.13, 11.126], [10.131, 0.107, 7.681], [10.202, 5.732, 6.755], [2.774, 2.218, 14.511], [7.892, 6.78, 6.042], [8.597, 5.654, 6.986], [3.987, 2.076, 7.27], [8.492, 9.428, 5.804], [9.341, 5.895, 10.984], [1.774, 4.748, 11.696], [5.729, 5.858, 7.872], [7.243, 1.56, 10.779], [5.31, 1.259, 6.901], [0.48, 10.253, 5.245], [3.514, 1.867, 9.862], [3.064, 2.584, 8.468], [1.33, 10.251, 9.682], [4.0, 6.004, 9.923], [2.675, 5.5, 9.102], [5.564, 5.605, 9.375], [5.969, 3.55, 16.52], [0.078, 9.729, 19.86], [5.049, 8.205, 17.47], [1.763, 8.478, 21.645], [3.369, 9.736, 19.922], [1.551, 9.075, 16.194], [2.524, 7.144, 15.709], [8.762, 8.478, 21.643], [3.432, 6.918, 13.742], [1.739, 7.237, 19.515], [3.513, 8.152, 23.458], [4.636, 5.741, 17.385], [7.551, 8.719, 16.844], [1.857, 3.461, 17.01], [1.759, 0.506, 21.443], [8.826, 5.691, 19.019], [-0.11, 4.353, 19.865], [3.614, 4.217, 19.833], [5.262, 3.227, 21.644], [5.578, 8.077, 15.05], [8.763, 3.23, 21.647], [5.225, 5.369, 19.303], [5.209, 0.18, 18.272], [3.512, 0.459, 23.398], [0.011, 5.712, 23.408], [3.514, 9.591, 21.927], [4.404, 3.43, 16.06], [7.012, 5.71, 23.403], [1.763, 3.23, 21.642], [3.929, 7.045, 19.633], [8.832, 6.316, 16.885], [1.409, 0.577, 17.172], [1.713, 3.522, 19.052], [0.015, 2.9, 23.457], [5.745, 3.375, 18.132], [5.262, 7.006, 23.034], [0.011, 9.593, 21.928], [8.947, 2.655, 19.369], [7.011, 2.9, 23.459], [8.11, 1.132, 18.621], [0.011, 8.154, 23.457], [8.76, 0.506, 21.447], [8.915, 3.937, 17.846], [1.672, 0.223, 19.162], [0.353, 1.959, 19.245], [10.028, 9.184, 17.002], [5.069, 8.84, 19.285], [2.88, 5.369, 16.629], [8.762, 7.006, 23.034], [8.763, 5.758, 21.449], [3.514, 5.71, 23.406], [5.262, 1.755, 23.033], [5.26, 0.505, 21.447], [0.012, 0.46, 23.4], [6.405, 6.942, 16.739], [7.01, 8.152, 23.458], [6.941, 9.243, 19.873], [5.26, 5.753, 21.45], [10.207, 2.477, 15.474], [8.762, 1.755, 23.033], [1.761, 7.007, 23.037], [3.043, 4.897, 14.625], [7.253, 4.303, 19.912], [0.013, 4.345, 21.934], [5.263, 8.477, 21.641], [3.513, 4.344, 21.932], [7.013, 0.459, 23.404], [3.34, 0.123, 13.834], [7.013, 4.342, 21.932], [1.761, 5.758, 21.452], [1.762, 1.755, 23.029], [7.014, 9.593, 21.93], [3.512, 2.901, 23.457], [6.866, 6.555, 18.723], [1.912, 8.652, 18.148], [5.332, 6.422, 13.313], [1.174, 0.19, 14.644], [2.914, 1.87, 19.2], [9.104, 7.895, 16.004], [2.288, 6.072, 12.428], [8.662, 4.029, 15.58], [6.394, 6.419, 10.571], [8.717, 9.641, 18.735], [0.097, 8.239, 14.849], [5.426, 9.944, 16.281], [6.972, 2.576, 15.651], [10.231, 7.038, 19.335], [4.985, 1.838, 19.458], [6.683, 4.984, 16.115], [9.933, 9.974, 13.808], [3.352, 9.932, 15.749], [3.2, 8.789, 13.216], [1.304, 1.892, 15.85], [6.248, 1.819, 13.336]]}, "run_times": ["melt and quench of 2 cells with the learned potential PET-MAD, 64 runs (165 atoms): 2,220 to 6,643 s each on 4 vCPUs (AMD EPYC, Intel Xeon).", "r²SCAN relaxation in VASP, 127 runs (165 atoms): 1,233 to 15,288 s each on 16 vCPUs (AMD EPYC, Intel Xeon).", "HSE06 single point in VASP, 4 runs (165 atoms): 1,239 to 1,842 s each on 16 vCPUs (AMD EPYC, Intel Xeon)."]}